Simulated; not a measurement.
{"formula": "RbHgTe", "space_group": "Imm2", "property": "plasma frequency and Fermi velocity", "method": {"name": "r²SCAN+rVV10", "program": "The DFT code and BoltzTraP2 26.3.1", "known_error": "In our tests on 28 metals, its plasma frequencies missed the measured ones by 13% in the median and were mostly too high, most of all in the magnets Fe and FeSn, at 1.7 and 2.6 times the measured."}, "notes": ["BoltzTraP2 interpolated the bands from 5926 irreducible k-points. The sums over the Fermi surface are at 300 K, without spin–orbit coupling. The plasma frequency is Drude's, unscreened. All electrons are taken to have one mean free path λ, which isn't calculated. Correlations that make electrons heavier are left out."], "caution": "Some of these results are doubtful; see the notes after them.", "structure": {"cell": {"a": 4.841, "b": 10.025, "c": 8.605}, "sites": [["Rb", "2a", 0, 0, 0], ["Rb", "2b", 0, 0.5, 0.12], ["Hg", "4d", 0, 0.1397, 0.3709], ["Te", "4d", 0, 0.2636, 0.6939]], "relaxed_in": "r²SCAN+rVV10", "starting_structure": "a calculated one from the Alexandria database"}, "values": {"plasma_frequency_eV": 0.63, "rms_fermi_velocity_1e5_m_per_s": 4.79, "resistivity_times_mean_free_path_1e-16_ohm_m2": 631, "lowest_plasma_frequency_eV": 0.51, "highest_plasma_frequency_eV": 0.73, "resistivity_times_mean_free_path_along_best_axis_1e-16_ohm_m2": 456, "resistivity_times_mean_free_path_along_worst_axis_1e-16_ohm_m2": 949}, "ground_state": {"method": "r²SCAN+rVV10", "program": "dft", "energy_above_hull_meV_per_atom": 43, "magnetic_order": "none"}, "notes_on_the_results": {"notes": ["The plasma frequency is 0.73 eV along b, 0.63 along c and 0.51 along a, with a root mean square of 0.63. On their own k-mesh, these sums have 0.023 states per eV and atom at the Fermi level.", "The resistivity times λ is 456 × 10⁻¹⁶ Ω m² along b, 662 along c and 949 along a, with a harmonic mean of 631.", "In this method it has few carriers, whose number rests on a slight overlap of the bands, so these figures are only rough.", "The remaining notes are on the crystal's structure and ground state.", "The crystal's relaxation began in space group Cm with 6 atoms in the primitive cell, and ended within 0.03 Å of the higher symmetry of space group Imm2.", "The ground state's bands, in r²SCAN+rVV10, touch or overlap only slightly, and that functional can close a real gap."]}, "run_times": {"this_property": ["r²SCAN+rVV10 single point with band energies, 10 runs (6 atoms, 240 k-points): from 16 s (bands at 106 k-points) to 2.9 min (bands at 2,963 k-points) on 16 vCPUs (Intel Xeon), summing to 9.0 min.", "BoltzTraP2, band interpolation and Boltzmann transport, 4 runs (6 atoms, 2 bands): from 3 s (106 irreducible k-points) to 27 s (2,269 irreducible k-points) on 4 vCPUs (AMD EPYC), summing to 37 s.", "BoltzTraP2, band interpolation and Boltzmann transport (6 atoms, 2 bands, 5,926 irreducible k-points): 68 s on 32 vCPUs (AMD EPYC).", "Together these used 3.0 vCPU-hours."]}}